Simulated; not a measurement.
{"formula": "Mn6C2N", "space_group": "P-31m", "property": "Bader charges", "method": {"name": "r²SCAN, with Bader's analysis of the density", "program": "our DFT code", "known_error": "In our tests on over 100 crystals, our DFT code's and VASP's mean charges of an element differed by 0.01 e in the median, and by about 0.3 e at most, in perchlorates, where our DFT code's match a calculation with all the electrons."}, "notes": ["A Bader charge is not an oxidation state: in a salt it's usually smaller, and in an alloy it also counts how the atoms share the space.", "Our own script averages the atoms' charges, and gives any maximum of the density on a bond between two like atoms of a non-metal or metalloid to those atoms.", "Electrons between the atoms, as in an electride, count as an atom's unless the density has a maximum there.", "The remaining notes are on the crystal's structure and ground state.", "r²SCAN can give a metal moments that are too large, or that the real one lacks, and can choose the wrong order."], "values": {"mean_charges_e": {"Mn": 0.74, "C": -1.43, "N": -1.59}, "mean_basin_volumes_Å3": {"Mn": 10.6, "C": 9.5, "N": 9.5}}, "structure": {"cell": {"a": 4.904, "c": 4.417}, "sites": [["Mn", "6k", 0.3348, 0, 0.2508], ["C", "2c", "1/3", "2/3", 0], ["N", "1b", 0, 0, 0.5]], "relaxed_in": "r²SCAN", "starting_structure": "a calculated one, made by putting other elements into a structure from the Materials Project or the Crystallography Open Database and relaxing it with the learned potential PET-OMat"}, "ground_state": {"method": "r²SCAN", "program": "our DFT code", "energy_above_hull_meV_per_atom": 69, "magnetic_order": "ferromagnetic"}, "run_times": {"this_property": ["Our DFT code, r²SCAN single point with Bader charges (9 atoms, 1,100 k-points, spin-polarised): 24 s on 16 vCPUs (AMD EPYC)."]}}